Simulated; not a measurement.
{"formula": "ScCo2Sn", "space_group": "P6_3/mmc", "property": "plasma frequency and Fermi velocity", "method": {"name": "r²SCAN", "program": "The DFT code and BoltzTraP2 26.3.1", "known_error": "In our tests on 28 metals, its plasma frequencies missed the measured ones by 13% in the median and were mostly too high, most of all in the magnets Fe and FeSn, at 1.7 and 2.6 times the measured."}, "notes": ["BoltzTraP2 interpolated the bands from 980 irreducible k-points. The sums over the Fermi surface are at 300 K, without spin–orbit coupling, averaged over magnetic domains. The plasma frequency is Drude's, unscreened. All electrons are taken to have one mean free path λ, which isn't calculated. Correlations that make electrons heavier are left out.", "These are the figures of the magnetic order that is given, and can change much with that order.", "The remaining notes are on the crystal's structure and ground state.", "r²SCAN puts the magnetic metals Cr, Fe and Co too low in energy beside many of their compounds, so one that has been made can seem unstable, most of all where that element is among its competing phases.", "r²SCAN can give a metal moments that are too large, or that the real one lacks, and can choose the wrong order."], "caution": "The crystal's structure or ground state is in some doubt; see the notes after the results.", "values": {"plasma_frequency_eV": 2.12, "rms_fermi_velocity_1e5_m_per_s": 2.34, "resistivity_times_mean_free_path_1e-16_ohm_m2": 28.6, "lowest_plasma_frequency_eV": 1.91, "highest_plasma_frequency_eV": 2.5, "resistivity_times_mean_free_path_along_best_axis_1e-16_ohm_m2": 19.4, "resistivity_times_mean_free_path_along_worst_axis_1e-16_ohm_m2": 37.5}, "structure": {"cell": {"a": 4.393, "c": 7.506}, "sites": [["Sc", "2a", 0, 0, 0], ["Co", "4f", "1/3", "2/3", 0.6003], ["Sn", "2c", "1/3", "2/3", 0.25]], "relaxed_in": "r²SCAN", "starting_structure": "a calculated one from the Open Quantum Materials Database"}, "ground_state": {"method": "r²SCAN", "program": "dft", "energy_above_hull_meV_per_atom": 58, "magnetic_order": "antiferromagnetic"}, "notes_on_the_results": {"notes": ["The plasma frequency is 1.91 eV in the ab plane and 2.50 along c, with a root mean square of 2.12. On their own k-mesh, these sums have 0.50 states per eV and atom at the Fermi level.", "The resistivity times λ is 37.5 × 10⁻¹⁶ Ω m² in the ab plane and 19.4 along c, with a harmonic mean of 28.6.", "The remaining notes are on the crystal's structure and ground state.", "The crystal lies 58 meV per atom above another structure of this formula, a measured one (COD 1524743) in space group Fm-3m.", "In its magnetic order, a distortion strains the crystal by up to 0.7% and shifts atoms by up to 0.03 Å, which is averaged out in the structure that is given."]}, "run_times": {"this_property": ["r²SCAN single point with band energies, 9 runs (16 atoms, 350 k-points, spin-polarised): from 34 s (bands at 327 k-points) to 2.1 min (bands at 320 k-points) on 16 vCPUs, summing to 12 min.", "BoltzTraP2, band interpolation and Boltzmann transport, 4 runs (16 atoms, 12 bands): from 3 s (63 irreducible k-points) to 6 s (980 irreducible k-points) on 4 vCPUs (AMD EPYC), summing to 15 s.", "Together these used 3.1 vCPU-hours."]}}